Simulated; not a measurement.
{"formula": "Ag2CdSiSe2S2", "space_group": "C2", "property": "point defect", "of": {"defect": "In on Cd's site"}, "method": {"name": "HSE06 supercell at one k-point, with the atoms held where r²SCAN left them after a search in PBEsol, and corrected for its size", "program": "VASP 6.6.1, with our DFT code for the band gap and the permittivities, and pydefect 0.10.1 for the correction"}, "notes": ["Charges from +1 to −1 were calculated, in a supercell of 48 atoms whose images lie 10.8 Å apart. There, at one mean-value k-point, away from Γ, VASP relaxed eleven defect structures with PBEsol, and then, with r²SCAN, the best at each charge that the defect held. A relaxation stops, often at its first step in the second functional, once it is predicted to gain under 4 meV more in the first or 8 meV in the second, and that gain is counted. One that runs out of steps may have up to 50 meV left. The size correction (after Kumagai and Oba) uses a static permittivity of 8.7 to 10.2 by axis.", "Only the nearest neighbours are listed, so longer bonds may be left out.", "The remaining notes are on the crystal's structure and ground state.", "r²SCAN puts Cu's and Ag's filled d levels too high, so such a compound's gap is typically 0.6 to 1.1 eV too narrow, and can close."], "caution": "Some of these results are doubtful; see the notes after them.", "structure": {"cell": {"a": 13.061, "b": 5.675, "c": 5.685, "beta": 115.06}, "sites": [["Ag", "4c", 0.2498, 0, 0.2875], ["Cd", "2a", 0, 0.5184, 0], ["Si", "2b", 0, 0.0255, 0.5], ["Se", "4c", 0.1207, 0.7959, 0.8344], ["S", "4c", 0.1065, 0.2337, 0.3819]], "relaxed_in": "r²SCAN", "starting_structure": "a calculated one from the Open Quantum Materials Database"}, "values": {"host_band_gap_eV": 1.72, "stable_charges": null, "transition_levels": [{"charges": "+1/-1", "above_valence_band_eV": null, "below_conduction_band_eV": null}]}, "ground_state": {"method": "r²SCAN", "program": "our DFT code", "energy_above_hull_meV_per_atom": 33, "magnetic_order": "none"}, "notes_on_the_results": {"notes": ["VASP then ran HSE06 on four of the defect's structures and on the perfect cell, with the atoms held. Those are the states that were stable in r²SCAN or might become so, and the hybrid hasn't tested any other charge. The valence-band top is the perfect cell's highest level, moved by r²SCAN's step from its k-point to the true top, and the gap of 1.7 eV is HSE06's by our DFT code.", "As the Fermi level rises through the gap, the defect's charge seems to go from +1 to −1. (+1/−1) isn't settled: at a charge of 0, the study in r²SCAN, with self-interaction taken out, traps its electron, and the hybrid binds it less than that study does, and by under 0.6 eV if at all, on a structure from that study. Whatever that state's energy, the charges +1 and −1 cross 1.56 eV above the valence-band top and 0.16 eV below the conduction-band bottom, so the donor level is at least that deep. The charge of −1 may not be stable at all, since the state at a charge of 0 may lie lower.", "Counting from the valence-band top, the study from r²SCAN's energies, in the same gap, has (+1/0) at 1.41 eV; (0/−1) at 1.57 eV. That study's energy at a charge of 0 isn't plain r²SCAN's, whose self-interaction tends to spread a carrier. The trapped electron's energy is taken from its orbital, as calculated in the same structure without that carrier. Not all of that study's levels are settled.", "At a charge of +1, it has 2 S at 2.53 Å and 2 Se at 2.61 Å, where Cd had 2 S at 2.59 Å and 2 Se at 2.67 Å. At a charge of −1, it has 2 S at 2.81 to 3.00 Å, 2 Se at 2.99 to 3.07 Å and 2 Ag at 3.05 to 3.31 Å, where Cd had 2 S at 2.59 Å and 2 Se at 2.67 Å, and lies 0.8 Å off the site, and one Se atom has moved 0.8 Å away from the defect's site.", "With self-interaction taken out, the study in r²SCAN traps an electron 0.31 eV from the conduction-band bottom, at a charge of 0. Methods can differ by half an eV or more on such a carrier, even on one structure.", "These further numbers aren't settled. A state at a charge of 0 isn't counted, since a carrier is bound less than in r²SCAN with its self-interaction taken out. If it is counted, then by HSE06's own states, at +1, 0 and −1, the metastable (+1/0) lies 0.09 eV below the conduction-band bottom."], "on_the_method": {"known_error": "Twenty donors' levels were 0.13 eV from measured ones on average, but the eight deeper than 0.1 eV were 0.3 off and the worst 1.2."}}, "run_times": {"this_property": ["Our DFT code, r²SCAN single point (8 atoms, 48 k-points): 9 s on 4 vCPUs (Intel Xeon 6975P-C).", "Our DFT code, HSE06 single point with band energies (8 atoms, 75 k-points, bands at 2 k-points): 75 s on 16 vCPUs (AMD EPYC).", "Our DFT code, r²SCAN single point with band energies (8 atoms, 5×5×5 k-mesh, bands at 4 k-points): 21 s on 4 vCPUs (AMD EPYC).", "Our DFT code, r²SCAN DFPT Γ-point phonons, permittivity and Born charges with their ground state (8 atoms, 128 k-points, further k-points of its own for the field's response): 4.7 min on 16 vCPUs (Intel Xeon).", "pydefect, finite-size charge corrections, 20 runs: 2 to 4 s each on 4 vCPUs (AMD EPYC), summing to 53 s.", "Its runs, timed or not, include those on the perfect crystal, and the semilocal search for the defect's structures."]}}